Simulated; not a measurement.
{"material": "amorphous As₅Se₆₃Te₃₂", "nominal_atomic_percent": {"As": 5.0, "Se": 63.0, "Te": 32.0}, "how_its_cells_were_made": "A learned potential (a NEP) cooled 6 melts of about 100 atoms (starting temperature 1200 K) at 0.7 K/ps, under 0.3 GPa, and another, PET-MAD, annealed them. VASP, in r²SCAN+rVV10 without spin, then relaxed each glass's atoms and volume at 0 K. The melts were cooled under a load, which was chosen to bring six trial glasses near their measured densities. So fast a quench leaves more disorder than a real glass has, and the composition may really crystallise or unmix.", "cell": "Number 1 of 6. One cell's values scatter about the glass's.", "atoms_in_the_cell": {"As": 4, "Se": 62, "Te": 32}, "structure": {"method": "A learned potential's quench, last relaxed in r²SCAN+rVV10 by our DFT code.", "cubic_cell_side_angstrom": 14.614, "positions_angstrom": {"As": [[0.21, 2.98, 11.94], [8.19, 13.28, 10.08], [11.51, 6.18, 7.66], [13.27, 10.03, 10.22]], "Se": [[10.17, 4.28, 7.08], [5.27, 9.79, 13.84], [12.48, 11.28, 2.72], [8.37, 14.22, 14.0], [6.27, 7.11, 11.22], [3.19, 5.62, 2.92], [12.82, 10.34, 0.61], [7.05, 3.22, 7.67], [9.58, 7.56, 8.1], [7.15, 10.76, 12.83], [1.59, 3.34, 13.99], [3.62, 13.69, 7.17], [6.62, 7.86, 5.93], [3.63, 9.98, 4.64], [9.16, 9.04, 3.01], [7.19, 14.2, 8.11], [6.98, 14.05, 2.77], [5.0, 3.36, 12.03], [13.92, 8.26, 8.69], [9.13, 11.48, 8.78], [10.1, 3.93, 1.28], [0.68, 12.98, 9.31], [4.45, 3.8, 3.65], [6.69, 2.42, 13.36], [10.13, 14.44, 4.81], [3.18, 8.41, 8.7], [11.41, 5.74, 3.71], [13.39, 5.53, 2.39], [13.34, 8.79, 12.29], [10.21, 6.88, 10.91], [11.52, 3.35, 10.77], [13.38, 0.14, 0.33], [12.29, 7.1, 5.48], [1.89, 2.25, 10.38], [10.03, 0.21, 10.07], [10.28, 8.79, 12.16], [0.79, 11.04, 10.68], [0.08, 11.27, 3.59], [4.59, 14.04, 11.19], [13.03, 13.57, 9.55], [13.87, 3.81, 7.77], [7.16, 5.9, 2.36], [2.1, 2.03, 6.1], [0.09, 5.2, 11.07], [11.51, 12.28, 12.75], [7.09, 10.11, 2.77], [1.16, 8.43, 12.43], [4.58, 1.1, 0.9], [7.37, 9.94, 9.41], [5.44, 3.27, 1.57], [11.96, 8.16, 0.93], [5.76, 4.91, 8.6], [2.19, 8.62, 1.57], [9.01, 8.13, 5.73], [1.86, 12.11, 13.59], [13.45, 2.45, 0.57], [7.67, 2.67, 4.52], [5.52, 11.23, 9.96], [3.67, 4.83, 7.41], [3.97, 12.81, 14.44], [4.02, 11.67, 1.89], [3.4, 4.74, 13.3]], "Te": [[0.43, 14.11, 12.99], [3.25, 1.1, 12.31], [9.31, 5.1, 13.75], [14.2, 14.53, 3.58], [5.87, 7.3, 13.79], [12.07, 2.5, 6.56], [11.77, 10.67, 6.46], [5.42, 14.02, 5.11], [2.3, 0.8, 2.15], [8.87, 3.04, 11.93], [3.09, 13.24, 3.76], [14.3, 3.24, 3.11], [8.67, 11.86, 0.01], [12.02, 13.34, 7.17], [6.04, 10.36, 5.41], [3.5, 7.14, 6.37], [4.0, 11.29, 7.79], [3.76, 6.87, 10.58], [14.39, 9.88, 6.74], [0.09, 0.42, 6.27], [8.27, 5.16, 4.67], [1.29, 6.95, 14.46], [8.43, 1.98, 2.1], [5.17, 7.42, 2.49], [9.52, 8.42, 0.23], [10.82, 14.57, 12.57], [8.85, 12.51, 3.64], [0.89, 4.28, 5.85], [5.8, 1.44, 9.14], [0.75, 8.78, 3.72], [11.09, 1.13, 2.85], [12.18, 5.35, 12.07]]}}, "density": {"method": "The volume that VASP's r²SCAN+rVV10 gave after the learned potential's quench.", "known_error": "It was about 4% under the measured density in 32 chalcogenide glasses and films.", "g_per_cm3": 4.94}, "thermal_conductivity": {"method": "Calculated by the harmonic theory of Allen and Feldman, in r²SCAN+rVV10 without spin, by our plane-wave PAW DFT code. That relaxed the cell's atoms again at its volume, to 0.003 eV/Å, and found its force constants by perturbation theory, at 300 eV and Γ. They were interpolated to 4×4×4 wavevectors, with the long-ranged forces of the Born charges. A mode's diffusivity sums its couplings to the others by the heat flux, and we gave that sum's delta function a Gaussian's standard deviation of 0.31 meV, which is four spacings of the lower half of the modes. The modes have Bose–Einstein statistics, and the structure is frozen at every temperature. Anharmonicity, the long free paths of sound waves, any electrons' heat and a film's interfaces are left out.", "known_error": "It usually reads low, and it failed its check on changes. For about 35 chalcogenide glasses and films at room temperature, it gave a median of about 0.75 of the measured value, and 0.6 to 1.15 for eight in ten. Most bulk selenides read about 0.7, as did Ge₂Sb₂Te₅, the best-measured film, while one laboratory's films and two Te-rich glasses mostly read high. It followed the changes among bulk Ge–Ga–Se glasses, but among like tellurides it did worse than assuming none. Other temperatures are unchecked, and many such glasses soften or crystallise below 600 K.", "at_300_k_w_per_m_k": 0.151, "along_x_y_and_z_at_300_k_w_per_m_k": [0.151, 0.151, 0.15], "by_temperature_w_per_m_k": {"100 K": 0.141, "150 K": 0.147, "200 K": 0.149, "250 K": 0.15, "300 K": 0.151, "400 K": 0.151, "500 K": 0.152, "600 K": 0.152}}, "dielectric_response": {"method": "Perturbation theory in r²SCAN+rVV10 by our DFT code, on one shifted k-point, with the ions' part from the harmonic modes at Γ. One soft mode can dominate that part in a cell.", "known_error": "These weren't checked against measurements, and defect levels in a quenched cell's gap can inflate them. In 99 chalcogenide cells the electronic constant was a median 6% above that of a method in VASP, and the static one 9%. In this cell, the program warned that the k-points may be too few for this response.", "electronic_dielectric_constant": 14.1, "static_dielectric_constant": 28.5, "mean_born_charges_e": {"As": 1.79, "Se": -0.75, "Te": 1.24}}, "run_times": ["r²SCAN+rVV10 relaxation, perturbation theory with a field and Allen–Feldman sums in our DFT code (98 atoms): 1,080 s on 16 vCPUs (AMD EPYC)."]}